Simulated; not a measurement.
{"material": "amorphous SiO₂/largely crystalline HfO₂ with an oxide layer of Zr, at 10.9×10¹⁴ cations/cm²", "family": "thinner and thicker dipole layers between amorphous silica and largely crystalline hafnia", "design": {"dopant": "Zr", "codopant": null, "share": 50, "cations": 12}, "added_cations_1e14_per_cm2": {"Zr": 10.88}, "method": "Learned potentials made this structure. NEP89 quenched the two films, and PET-MAD relaxed them, and then, with every mass set to 25 u, melted the middle of the stack at 5000 K, held it at 3200 K for 4.5 ps, cooled it to 1400 K in 9 ps and then to 100 K, and relaxed it. r²SCAN at 500 eV (PAW, Γ point, dipole correction) then relaxed it for up to 12 steps, towards 0.12 eV/Å. Atoms tagged 0 stayed where the potentials put them, and those tagged 2 moved as one body. The undoped stacks' and crystalline oxides' values were calculated beforehand in the DFT code, with the same PAW files. A threshold shift is the vacuum step of a blank, which is the same stack with a layer of HfO₂, less this stack's. The blank's layer has as many cations as this one. What HSE06 adds to the blank is taken from a blank with eight. No cell was tested for whether bonds still join the silica to the hafnia.", "check_against_measurements": "At this dose the method failed its check. With La, Al and Y, mean shifts from the blank were 0.37 V off, where predicting no shift gives 0.29, though the three came out in the measured order. From the stack with no layer, which wasn't the check's zero, they were 0.20 V off. The measured values were interpolated or scaled from other doses, and the other elements and quantities are unchecked at this one. No measured shift was compared for Zr.", "limits": "There is no silicon channel, gate metal or fixed charge, and the layer was put at the interface by hand. The potentials have no explicit long-range electrostatics. PET-MAD's energies favour large dipoles more than r²SCAN's do, so it probably exaggerates differences between layers. The slab's free faces can set its gap. The melt's height is fixed by an assumed volume for each oxide, which the added thickness mostly repeats.", "note": "This is one small glass. Its step scatters from glass to glass by 0.6 to 1.2 V, depending on the layer, so only the mean of many is a prediction. A state's shares are as the DFT code divides it among the atoms, and another division would give other shares.", "zero_of_the_shifts": "The blank only adds HfO₂ to HfO₂, which should shift nothing, yet its vacuum step lies 0.41 ± 0.05 V from that of the stack with no layer, for an unknown cause. So the zero of these shifts is unsure by about that much, and those from the blank were mostly more negative than the measured ones. This layer's mean shift is negative from the blank and positive from the stack with no layer, so the calculation doesn't show which way it moves a threshold.", "threshold_shift_of_all_cells_V": {"mean": -0.118, "standard_error": 0.066, "cells": 128, "mean_from_the_stack_with_no_layer": 0.292}, "r2SCAN": {"vacuum_step_hafnia_less_silica_eV": -1.483, "slab_gap_eV": 4.314, "highest_filled_state_shares": {"O": 0.95, "Si": 0.0, "Hf": 0.04, "Zr": 0.0}, "lowest_empty_state_shares": {"O": 0.34, "Si": 0.0, "Hf": 0.1, "Zr": 0.55}, "threshold_shift_V": -0.125, "largest_force_left_eV_per_angstrom": 0.09, "dopants": {"Zr": {"effective_coordination_number": 4.73, "oxygen_bond_angstrom": 2.045, "share_of_its_oxygens_on_Si": 0.36, "share_of_its_oxygens_on_Hf": 0.5}}, "Si_O_Si_bridges": 40, "oxygens_on_one_Si": 16, "O_O_bonds": 0}, "structure_from_the_learned_potentials": {"cell_angstrom": [10.5, 10.5, 31.0], "elements": "O Si O O O O Si O O O Si O O O Si O O Si O Si O Si O O O Si O Si Si O Si Si O O O O Si O O O O O Si O O O O O Si Si Si Si O O O O O O O O Si O O Si Si Si O O Si O Si O Hf O O O Hf Hf Hf O O O Hf Hf O O O Hf Hf O O Hf O O O O Hf O O Hf Hf Hf O O O O O O Hf O Hf O O O O O Hf O Hf Hf O Hf O Hf O O O O O O Hf O Hf O O O O O Hf Hf O O O O O O O O Zr O Zr O O O Zr O O Zr O Zr Zr O O Zr O O O Zr Zr O Zr O O O O O Zr Zr O O", "tags": "101011110110010110111010100010111101110000100001001010100100000101101100222222211122122112121111122112221122211121212121212121212211221212111211111111111111111111111111111111111111", "positions_angstrom": [[7.65, 8.125, 16.877], [9.276, 6.598, 9.066], [1.854, 10.45, 11.108], [2.996, 5.014, 5.349], [8.799, 0.94, 11.089], [1.582, 8.898, 13.297], [9.626, 5.57, 12.529], [2.458, 0.998, 13.574], [1.563, 6.036, 7.08], [8.376, 6.368, 10.384], [9.697, 1.55, 12.278], [9.256, 2.443, 7.634], [2.486, 1.594, 9.074], [8.404, 9.731, 14.211], [8.118, 1.306, 7.523], [8.822, 2.148, 13.522], [3.534, 2.384, 16.187], [5.619, 5.34, 8.62], [4.203, 0.965, 11.036], [2.996, 0.455, 10.106], [9.692, 7.148, 12.756], [3.418, 9.474, 7.603], [6.489, 10.272, 10.944], [8.483, 7.932, 8.548], [4.468, 9.164, 12.398], [4.455, 5.193, 6.052], [5.246, 6.572, 5.69], [1.819, 4.564, 6.417], [5.183, 10.482, 11.881], [4.248, 5.209, 7.71], [3.145, 4.368, 12.26], [0.797, 3.769, 10.582], [0.04, 7.242, 15.368], [0.011, 5.049, 11.254], [0.328, 7.123, 9.013], [6.356, 6.929, 12.214], [1.646, 10.394, 12.724], [2.372, 4.023, 10.861], [0.644, 3.569, 8.921], [4.739, 2.2, 7.766], [10.146, 8.079, 6.639], [4.772, 8.794, 7.028], [1.611, 9.246, 16.838], [6.522, 4.073, 8.101], [7.016, 1.912, 6.489], [3.622, 9.763, 9.206], [6.17, 6.789, 8.148], [6.657, 2.445, 11.238], [5.922, 2.996, 7.01], [5.887, 7.631, 6.775], [7.309, 1.12, 10.527], [8.675, 8.676, 7.122], [7.627, 2.736, 16.22], [8.685, 10.321, 7.171], [0.242, 2.534, 11.502], [0.257, 4.085, 6.314], [2.465, 3.141, 6.938], [3.536, 5.927, 12.401], [2.119, 8.528, 7.456], [7.323, 1.287, 8.937], [10.026, 3.853, 7.767], [3.101, 0.407, 6.87], [5.366, 3.873, 5.75], [7.104, 5.885, 11.258], [0.922, 7.451, 7.519], [5.773, 2.568, 12.611], [8.044, 4.958, 12.331], [9.201, 5.213, 8.167], [2.094, 6.723, 18.235], [5.918, 5.316, 10.242], [3.167, 1.871, 7.618], [7.318, 8.254, 6.285], [9.689, 2.345, 24.121], [8.334, 9.348, 25.582], [3.083, 5.844, 25.592], [8.333, 5.844, 25.583], [9.701, 5.843, 24.114], [7.032, 4.092, 25.22], [9.701, 9.346, 24.113], [3.345, 5.708, 18.27], [0.305, 2.117, 15.638], [4.155, 9.286, 22.03], [1.787, 7.594, 25.221], [7.038, 7.595, 25.213], [6.884, 2.339, 21.805], [8.275, 0.608, 23.631], [5.884, 2.347, 25.649], [0.344, 2.591, 20.06], [8.055, 7.662, 21.444], [3.025, 4.087, 23.64], [8.532, 0.312, 16.786], [1.779, 0.596, 25.228], [9.408, 2.331, 21.671], [4.409, 7.588, 20.051], [1.622, 5.916, 21.765], [6.98, 8.14, 19.703], [5.388, 9.411, 20.374], [0.631, 2.345, 25.651], [5.554, 4.092, 23.836], [8.094, 4.008, 14.627], [2.855, 4.182, 21.569], [4.449, 5.845, 24.119], [0.305, 4.092, 23.838], [5.893, 5.85, 25.641], [9.94, 4.824, 13.999], [6.869, 9.379, 21.853], [3.038, 7.597, 23.637], [5.553, 0.599, 23.837], [4.437, 2.346, 24.128], [9.38, 5.79, 21.972], [2.586, 0.626, 21.591], [1.929, 4.334, 16.275], [5.894, 9.343, 25.643], [1.486, 2.217, 18.271], [5.564, 7.596, 23.825], [8.949, 10.221, 19.648], [7.032, 0.598, 25.22], [6.633, 0.627, 19.952], [4.448, 9.346, 24.121], [0.224, 9.263, 20.181], [3.075, 2.348, 25.609], [2.957, 7.545, 21.545], [8.276, 4.086, 23.632], [8.025, 4.043, 21.458], [0.642, 5.848, 25.645], [4.149, 2.382, 21.999], [3.083, 9.348, 25.593], [3.998, 0.548, 20.171], [0.305, 0.599, 23.838], [3.024, 0.608, 23.642], [5.364, 2.249, 20.343], [9.58, 7.527, 20.063], [1.78, 4.092, 25.227], [8.326, 2.347, 25.6], [1.692, 9.197, 21.618], [0.316, 7.595, 23.828], [9.385, 4.328, 19.849], [8.289, 7.597, 23.627], [8.064, 0.546, 21.462], [0.196, 5.857, 20.309], [9.45, 9.366, 21.967], [0.641, 9.342, 25.644], [4.186, 5.832, 21.974], [1.744, 7.463, 19.69], [0.725, 9.646, 18.177], [0.894, 0.666, 20.359], [6.457, 3.139, 13.93], [2.854, 10.25, 16.762], [10.156, 8.671, 14.034], [5.65, 0.979, 13.101], [8.051, 3.634, 17.983], [6.242, 5.593, 17.947], [1.571, 4.24, 19.865], [4.725, 2.326, 18.32], [0.271, 5.467, 16.005], [2.225, 7.756, 17.001], [0.533, 9.792, 15.755], [7.581, 0.82, 14.94], [0.036, 0.287, 12.894], [6.365, 6.791, 16.281], [2.968, 3.558, 17.91], [9.372, 2.216, 18.493], [6.848, 3.675, 19.681], [7.541, 9.57, 18.185], [4.47, 3.44, 12.318], [6.912, 5.865, 21.192], [1.668, 2.509, 21.71], [2.094, 2.534, 14.83], [10.429, 0.982, 17.166], [0.638, 5.975, 18.068], [4.674, 7.347, 13.138], [5.884, 0.321, 15.749], [5.492, 9.719, 18.221], [7.148, 5.678, 14.946], [2.189, 3.976, 13.497], [4.901, 7.404, 15.082], [5.408, 5.795, 19.773], [4.534, 0.691, 17.085], [9.028, 4.782, 16.645], [4.233, 4.08, 20.022]]}, "structure_after_r2SCAN": {"cell_angstrom": [10.5, 10.5, 31.0], "elements": "O Si O O O O Si O O O Si O O O Si O O Si O Si O Si O O O Si O Si Si O Si Si O O O O Si O O O O O Si O O O O O Si Si Si Si O O O O O O O O Si O O Si Si Si O O Si O Si O Hf O O O Hf Hf Hf O O O Hf Hf O O O Hf Hf O O Hf O O O O Hf O O Hf Hf Hf O O O O O O Hf O Hf O O O O O Hf O Hf Hf O Hf O Hf O O O O O O Hf O Hf O O O O O Hf Hf O O O O O O O O Zr O Zr O O O Zr O O Zr O Zr Zr O O Zr O O O Zr Zr O Zr O O O O O Zr Zr O O", "tags": "101011110110010110111010100010111101110000100001001010100100000101101100222222211122122112121111122112221122211121212121212121212211221212111211111111111111111111111111111111111111", "positions_angstrom": [[7.788, 7.953, 16.706], [9.276, 6.598, 9.066], [1.822, 10.393, 11.024], [2.996, 5.014, 5.349], [8.829, 0.829, 11.032], [1.596, 8.747, 13.138], [9.61, 5.47, 12.436], [2.541, 0.821, 13.474], [1.563, 6.036, 7.08], [8.355, 6.356, 10.363], [9.732, 1.449, 12.211], [9.256, 2.443, 7.634], [2.486, 1.594, 9.074], [8.445, 9.583, 14.054], [8.118, 1.306, 7.523], [8.82, 2.039, 13.431], [3.651, 2.178, 16.039], [5.619, 5.34, 8.62], [4.184, 0.95, 11.035], [2.99, 0.448, 10.088], [9.679, 7.043, 12.652], [3.418, 9.474, 7.603], [6.468, 10.232, 10.903], [8.483, 7.932, 8.548], [4.447, 9.136, 12.35], [4.455, 5.193, 6.052], [5.246, 6.572, 5.69], [1.819, 4.564, 6.417], [5.172, 10.45, 11.85], [4.248, 5.209, 7.71], [3.161, 4.296, 12.212], [0.815, 3.706, 10.554], [0.133, 7.058, 15.214], [-0.001, 4.979, 11.166], [0.328, 7.123, 9.013], [6.364, 6.902, 12.202], [1.666, 10.266, 12.634], [2.387, 3.965, 10.817], [0.644, 3.569, 8.921], [4.739, 2.2, 7.766], [10.146, 8.079, 6.639], [4.772, 8.794, 7.028], [1.706, 9.022, 16.641], [6.522, 4.073, 8.101], [7.016, 1.912, 6.489], [3.622, 9.763, 9.206], [6.17, 6.789, 8.148], [6.705, 2.389, 11.23], [5.922, 2.996, 7.01], [5.887, 7.631, 6.775], [7.328, 1.059, 10.512], [8.675, 8.676, 7.122], [7.698, 2.562, 16.099], [8.685, 10.321, 7.171], [0.264, 2.46, 11.46], [0.257, 4.085, 6.314], [2.465, 3.141, 6.938], [3.539, 5.854, 12.359], [2.119, 8.528, 7.456], [7.323, 1.287, 8.937], [10.026, 3.853, 7.767], [3.101, 0.407, 6.87], [5.366, 3.873, 5.75], [7.091, 5.856, 11.235], [0.922, 7.451, 7.519], [5.795, 2.519, 12.578], [8.027, 4.883, 12.257], [9.201, 5.213, 8.167], [2.209, 6.505, 18.033], [5.891, 5.3, 10.238], [3.167, 1.871, 7.618], [7.318, 8.254, 6.285], [9.792, 2.1, 23.9], [8.437, 9.104, 25.36], [3.187, 5.6, 25.37], [8.437, 5.6, 25.362], [9.805, 5.599, 23.893], [7.136, 3.848, 24.999], [9.805, 9.102, 23.891], [3.461, 5.493, 18.072], [0.403, 1.917, 15.485], [4.254, 9.059, 21.809], [1.89, 7.35, 25.0], [7.142, 7.351, 24.991], [6.996, 2.09, 21.6], [8.379, 0.364, 23.41], [5.987, 2.102, 25.428], [0.46, 2.354, 19.86], [8.169, 7.438, 21.225], [3.129, 3.843, 23.419], [8.651, 0.135, 16.62], [1.882, 0.352, 25.007], [9.52, 2.098, 21.464], [4.531, 7.344, 19.854], [1.739, 5.681, 21.548], [7.102, 7.912, 19.5], [5.494, 9.163, 20.159], [0.735, 2.1, 25.429], [5.658, 3.848, 23.615], [8.137, 3.891, 14.54], [2.957, 3.944, 21.354], [4.553, 5.601, 23.897], [0.409, 3.848, 23.617], [5.997, 5.606, 25.42], [9.967, 4.687, 13.86], [6.973, 9.154, 21.64], [3.141, 7.353, 23.416], [5.657, 0.354, 23.615], [4.541, 2.102, 23.906], [9.501, 5.546, 21.759], [2.7, 0.381, 21.374], [2.018, 4.109, 16.161], [5.998, 9.099, 25.421], [1.621, 1.955, 18.101], [5.668, 7.352, 23.603], [9.07, 10.004, 19.44], [7.136, 0.353, 24.999], [6.746, 0.385, 19.72], [4.552, 9.102, 23.899], [0.342, 9.03, 19.977], [3.178, 2.103, 25.388], [3.066, 7.312, 21.33], [8.38, 3.842, 23.411], [8.142, 3.808, 21.262], [0.746, 5.604, 25.424], [4.257, 2.132, 21.782], [3.186, 9.104, 25.371], [4.1, 0.306, 19.938], [0.409, 0.355, 23.616], [3.128, 0.364, 23.421], [5.481, 2.006, 20.14], [9.701, 7.298, 19.862], [1.884, 3.848, 25.006], [8.429, 2.102, 25.379], [1.799, 8.954, 21.413], [0.42, 7.351, 23.607], [9.488, 4.108, 19.648], [8.392, 7.353, 23.406], [8.175, 0.311, 21.245], [0.308, 5.628, 20.096], [9.558, 9.132, 21.75], [0.745, 9.098, 25.423], [4.303, 5.585, 21.748], [1.874, 7.242, 19.486], [0.849, 9.414, 17.993], [1.002, 0.43, 20.168], [6.444, 3.126, 13.889], [2.934, 10.036, 16.543], [10.191, 8.525, 13.923], [5.671, 0.932, 13.07], [8.163, 3.453, 17.83], [6.38, 5.385, 17.801], [1.678, 4.006, 19.646], [4.874, 2.099, 18.132], [0.376, 5.278, 15.812], [2.341, 7.538, 16.796], [0.612, 9.596, 15.589], [7.673, 0.662, 14.832], [0.079, 0.208, 12.852], [6.418, 6.671, 16.194], [3.089, 3.342, 17.758], [9.485, 2.01, 18.308], [6.943, 3.471, 19.519], [7.642, 9.403, 17.996], [4.487, 3.375, 12.26], [7.034, 5.64, 21.015], [1.782, 2.276, 21.496], [2.196, 2.368, 14.711], [10.56, 0.774, 17.011], [0.745, 5.776, 17.877], [4.651, 7.305, 13.075], [5.998, 0.113, 15.642], [5.572, 9.439, 18.022], [7.236, 5.586, 14.876], [2.202, 3.874, 13.434], [4.939, 7.288, 15.0], [5.527, 5.548, 19.615], [4.615, 0.459, 16.94], [9.15, 4.58, 16.48], [4.33, 3.83, 19.811]]}, "run_times": ["melt and quench of 2 cells with the learned potential PET-MAD, 64 runs (180 atoms): 3,702 to 5,894 s each on 4 vCPUs (AMD EPYC, Intel Xeon).", "r²SCAN relaxation, 128 runs (180 atoms): 91 to 1,520 s each on 16 vCPUs (AMD EPYC, Intel Xeon).", "HSE06 single point, 4 runs (180 atoms): 464 to 622 s each on 16 vCPUs (AMD EPYC)."]}